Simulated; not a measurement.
{"formula": "FeSb2O4", "space_group": "P4_2/mbc", "property": "electric field gradients and quadrupole couplings", "method": {"name": "r²SCAN+U (U = 2.5 eV on Fe)", "program": "dft", "known_error": "In our tests on 74 crystals, none a known magnet or with a U, 83 quadrupole couplings lay typically 10% from the measured ones, but small ones can be far off, and in four salts with nearly degenerate d orbitals Fe's Mössbauer splittings were mostly 1.6 to 3 times too large."}, "notes": ["The gradients are for atoms at rest. Vzz is the tensor's principal value of largest size. A coupling is the size of eQVzz/h, for the isotope's tabulated quadrupole moment Q (Stone, IAEA, INDC(NDS)-0833, 2021). A site's number counts its element's sites in the structure's order.", "Spin–orbit coupling is left out, which can move the gradients at and beside Sb. In our tests it moved some heavy elements' by next to nothing, and Bi's in Bi₂Se₃ by over half.", "The gradients are those of the magnetic state, whose order, uneven filling of the orbitals or slight distortion can give a site a gradient or an asymmetry that the structure's symmetry forbids. Where it makes a site's atoms differ, the largest is given. An NQR line leaves out the hyperfine field of that order, which would split it.", "The remaining notes are on the crystal's structure and ground state.", "In our tests on oxides, the gap in r²SCAN with a U missed measured ones by 0.5 eV on average, and was about as often too wide as too narrow.", "r²SCAN+U can choose the wrong magnetic order, or give one to a crystal that really has none."], "caution": "The crystal's structure or ground state is in some doubt; see the notes after the results.", "structure": {"cell": {"a": 8.694, "c": 5.916}, "sites": [["Fe", "4d", 0, 0.5, 0.25], ["Sb", "8h", 0.1661, 0.1768, 0], ["O", "8g", 0.1793, 0.6793, 0.25], ["O", "8h", 0.1398, 0.3987, 0]], "relaxed_in": "r²SCAN+U (U = 2.5 eV on Fe)", "starting_structure": "a measured one from the Crystallography Open Database"}, "values": {"sites": {"Fe": {"Vzz_1e21_V_per_m2": 18.0, "asymmetry": 0.32}, "Sb": {"Vzz_1e21_V_per_m2": -37.9, "asymmetry": 0.14, "Vzz_axis": "at right angles to c", "isotope": "121Sb", "quadrupole_coupling_size_MHz": 498, "highest_NQR_line_MHz": 149}, "O1": {"Vzz_1e21_V_per_m2": 8.99, "asymmetry": 0.78, "isotope": "17O", "quadrupole_coupling_size_MHz": 5.56, "highest_NQR_line_MHz": 1.53}, "O2": {"Vzz_1e21_V_per_m2": 7.16, "asymmetry": 0.14, "isotope": "17O", "quadrupole_coupling_size_MHz": 4.43, "highest_NQR_line_MHz": 1.32}}}, "ground_state": {"method": "r²SCAN+U", "program": "dft", "energy_above_hull_meV_per_atom": 0, "magnetic_order": "antiferromagnetic"}, "notes_on_the_results": {"notes": ["Among the atoms of Sb, Vzz lies along 4 different directions.", "By Löwdin's projections, Sb's p orbital along the axis of Vzz holds 0.89 electrons, and the two across it 0.54 each on average. These counts move charge from anions to cations, so they compare only between sites with like neighbours, and to about 0.03 electron. In our tests such counts followed large changes of a gradient, but not always those of about 10%.", "The remaining notes are on the crystal's structure and ground state.", "The electrons with a U may settle in several states, and this is the lowest that a search found in this cell."]}, "run_times": {"this_property": ["r²SCAN+U single point with electric field gradients (28 atoms, 90 k-points, spin-polarised): 50 s on 16 vCPUs (AMD EPYC).", "r²SCAN+U single point (28 atoms, 90 k-points, spin-polarised): 57 s on 16 vCPUs (AMD EPYC).", "Together these used 29 vCPU-minutes."]}}